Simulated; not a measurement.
{"formula": "Ta2PdS6", "space_group": "C2/m", "property": "point defect", "of": {"defect": "interstitial S"}, "method": {"name": "r²SCAN+rVV10 supercell at one k-point, searched from several starting structures in PBEsol, corrected for its size, and set against HSE06's band edges", "program": "VASP 6.6.1, with our DFT code for the band edges and the permittivity, and pydefect 0.10.1 for the correction", "known_error": "This sort of defect wasn't checked systematically, but donors' levels deeper than 0.1 eV were 0.4 eV from measured ones on average, and anion vacancies' 0.6 eV; formation energies were 0.5 eV off for Schottky and Frenkel pairs, nearly all in halides, and a like calculation of neutral oxygen vacancies was 0.8 eV off; those tests had no host whose gap r²SCAN closes."}, "notes": ["Charges from +2 to −2 were calculated, in a supercell of 54 atoms whose images lie 9.8 Å apart. There, at one mean-value k-point, away from Γ, VASP relaxed 15 defect structures with PBEsol, and then, with r²SCAN+rVV10, the best at each charge that the defect held. A relaxation stops, often at its first step in the second functional, once it is predicted to gain under 4 meV more in the first or 8 meV in the second, and that gain is counted. One that runs out of steps may have up to 50 meV left. The size correction (after Kumagai and Oba) uses a static permittivity of 6 to 62 by axis, from our DFT code's perturbation theory with r²SCAN. That functional gives this crystal next to no gap, so the permittivity is a rough one, from a coarse k-mesh that avoids the points of high symmetry, and with the response to a field in HSE06.", "The values leave out spin–orbit coupling."], "caution": "Some of these results are doubtful; see the notes after them.", "structure": {"cell": {"a": 11.893, "b": 3.278, "c": 9.992, "beta": 115.71}, "sites": [["Pd", "2a", 0, 0, 0], ["Ta", "4i", 0.3151, 0, 0.7059], ["S", "4i", 0.0128, 0, 0.241], ["S", "4i", 0.2172, 0, 0.1277], ["S", "4i", 0.3397, 0, 0.4592]], "relaxed_in": "r²SCAN+rVV10", "starting_structure": "a measured one from the Crystallography Open Database"}, "values": {"host_band_gap_eV": 0.3, "stable_charges": [2, 0], "further_charges_may_be_stable": true, "transition_levels": [{"charges": "+2/0", "above_valence_band_eV": 0.16, "below_conduction_band_eV": 0.15}], "formation_energy_with_fermi_level_at_valence_band_top_eV": {"+2": 1.2, "0": 1.51}, "formation_energy_with_fermi_level_in_mid_gap_eV": 1.5, "growth_for_these_energies": {"favours_the_defect": "most", "chemical_potentials_from_elements_at_0_K_eV": {"S": 0.0}, "in_equilibrium_with": ["elemental S"]}, "opposite_growth": {"chemical_potentials_from_elements_at_0_K_eV": {"S": -0.56}, "in_equilibrium_with": ["solid Ta₂Pd₃S₈ (structure by analogy)", "solid Pd₉Ta₂₀S₅₀ from the Materials Project"], "adds_to_formation_energy_eV": 0.56}}, "ground_state": {"method": "r²SCAN+rVV10", "program": "our DFT code", "energy_above_hull_meV_per_atom": 0, "magnetic_order": "none"}, "notes_on_the_results": {"notes": ["Aligned by the mean electrostatic potential, HSE06's valence-band top lies 0.30 eV below r²SCAN+rVV10's, and its conduction-band bottom 0.09 eV above r²SCAN+rVV10's, whose bands overlap by 0.08 eV with the supercell's settings. Since its bands meet or nearly do, r²SCAN+rVV10's edges needn't be the same states as HSE06's, so whatever rests on them is rough. Unless it is said below, a deep level stays put while those edges move, so its depth changes by that edge's shift.", "The level (+2/0) takes more than one electron at once, but there the charge +1 lies 0.08 eV higher by a hydrogen-like estimate, so near that a negative U isn't shown.", "At a charge of 0, it has 1 S at 2.03 Å. At a charge of +2, it has 2 S at 2.13 Å and 1 Ta at 2.53 Å.", "That near the valence-band top, and at so high a charge, (+2/0) may not lie in the gap at all, given the error of the correction for the cell's size.", "The level (+2/0) lies inside r²SCAN's own valence band, and would leave the gap if it moved with that edge to HSE06's. Only its likeliest places were calculated, so a lower one may have been missed. Only the nearest neighbours are listed, so longer bonds may be left out.", "The remaining notes are on the crystal's structure and ground state.", "The ground state's bands, in r²SCAN+rVV10, touch or overlap only slightly, and that functional can close a real gap."]}, "run_times": {"this_property": ["Our DFT code, r²SCAN single point (9 atoms, 54 k-points): 6 s on 4 vCPUs (AMD EPYC).", "Our DFT code, r²SCAN single point (9 atoms, 525 k-points): 9 s on 16 vCPUs (AMD EPYC).", "Our DFT code, r²SCAN single point with band energies, 3 runs (9 atoms, 288 k-points): from 7 s (bands at 63 k-points) to 29 s (bands at 1,215 k-points) on 16 vCPUs, summing to 50 s.", "Our DFT code, r²SCAN single point with band energies (9 atoms, 288 k-points, bands at 25 k-points): 15 s on 4 vCPUs (AMD EPYC).", "Our DFT code, HSE06 single point with band energies, 3 runs (9 atoms, 108 k-points): from 2.1 min (bands at 6 k-points) to 2.4 min (bands at 11 k-points) on 16 vCPUs (AMD EPYC), summing to 6.8 min.", "Our DFT code, HSE06 single point (9 atoms, 108 k-points): 93 s on 16 vCPUs (AMD EPYC).", "Our DFT code, r²SCAN single point with band energies (9 atoms, 108 k-points, bands at 4 k-points): 9 s on 4 vCPUs (AMD EPYC).", "Our DFT code, r²SCAN DFPT permittivity and Born charges with their ground state, stopped by an error (9 atoms, 54 k-points): 68 s on 16 vCPUs (AMD EPYC).", "Our DFT code, HSE06 DFPT permittivity and Born charges with their ground state (9 atoms, 54 k-points): 29 min on 16 vCPUs (AMD EPYC).", "Our DFT code, r²SCAN DFPT Γ-point phonons with their ground state (9 atoms, 54 k-points): 3.5 min on 16 vCPUs (AMD EPYC).", "pydefect, finite-size charge corrections, 12 runs: 2 to 3 s each on 4 vCPUs (AMD EPYC), summing to 34 s.", "Its runs, timed or not, include those on the perfect crystal, and any on an element, but not those behind its hull of competing phases."]}}